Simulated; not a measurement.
{"formula": "SiOF2", "space_group": "Pbcm", "property": "Bader charges", "method": {"name": "r²SCAN+rVV10, with Bader's analysis of the density", "program": "our DFT code", "known_error": "In our tests on over 100 crystals, our DFT code's and VASP's mean charges of an element differed by 0.01 e in the median, and by about 0.3 e at most, in perchlorates, where our DFT code's match a calculation with all the electrons."}, "notes": ["A Bader charge is not an oxidation state: in a salt it's usually smaller, and in an alloy it also counts how the atoms share the space.", "Our own script averages the atoms' charges, and gives any maximum of the density on a bond between two like atoms of a non-metal or metalloid to those atoms.", "The remaining notes are on the crystal's structure and ground state.", "The gap of a halide in r²SCAN+rVV10 is typically 25 to 35% too narrow, by our tests."], "structure": {"cell": {"a": 7.021, "b": 5.553, "c": 5.321}, "sites": [["Si", "4d", 0.2318, 0.1085, 0.25], ["O", "4c", 0.2895, 0.25, 0], ["F", "4d", 0.0097, 0.0616, 0.25], ["F", "4d", 0.3325, 0.8566, 0.25]], "relaxed_in": "r²SCAN+rVV10", "starting_structure": "a calculated one from the Open Quantum Materials Database"}, "values": {"mean_charges_e": {"Si": 3.39, "O": -1.66, "F": -0.86}, "mean_basin_volumes_Å3": {"Si": 2.7, "O": 17.2, "F": 16.0}}, "ground_state": {"method": "r²SCAN+rVV10", "program": "our DFT code", "energy_above_hull_meV_per_atom": 11, "magnetic_order": "none"}, "notes_on_the_results": {"notes": ["The remaining notes are on the crystal's structure and ground state.", "The crystal lies 11 meV per atom above another structure of this formula, one from our own calculations in space group P2_12_12_1."]}, "run_times": {"this_property": ["Our DFT code, r²SCAN+rVV10 single point with Bader charges (16 atoms, 200 k-points): 37 s on 4 vCPUs (Intel Xeon)."]}}